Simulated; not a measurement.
{"step": "Hf(NH3)F* → Hf(NH2)F* + H*", "face": "HfN(100)", "about": "Part of a network of reactions for the thermal atomic layer deposition of HfN on itself. The slab was cut from the crystal at rev-vdW-DF2's lattice (a = 4.529 Å), and is 6.9 Å thick, with its lowest 50% of atoms held and Hf and N outermost. In rev-vdW-DF2 it had the lowest surface energy of 6 endings with the film's own formula, of 6 low-index faces that aren't polar, each in its smallest cell. In rev-vdW-DF2's tests of this slab with Cl, CO and an adatom, a finer k-mesh than the energies' moved an energy of adsorption by up to 0.02 eV (1.1%), a wider cell (where the site was the same) by 0.01 eV (0.6%), and more held layers by 0.07 eV (3.0%), where the percentages are of those energies' mean size. Its low work function can bring the program's warning of density in the vacuum, but 7.5 Å more vacuum moved the energies of NH₃, NH₂ and Br by at most 0.001 eV (0.1% of their binding). Vibrations are taken on a rigid slab, so by the reduced mass the stretch of a bond to one of its N, other than H's, can be a quarter or more too low.", "method": "Plane-wave PAW DFT in our DFT code. rev-vdW-DF2 made the structures and vibrations, from starts that learned potentials proposed, and r²SCAN+rVV10, optB88-vdW and RPBE are single points on those structures. optB88-vdW is close kin to rev-vdW-DF2, so their agreement shows little, and RPBE has no dispersion, so it binds large fragments too weakly. A star marks what is adsorbed. Each fragment is alone in its cell on a clean face, where a film that grows is crowded and rough. Energies are electronic, with no zero-point energy unless they say so. The slab is Hf40N40, with its lowest 40 atoms held, in a cell of 1.03 nm² by 25 Å, with a dipole correction. Its k-mesh is 2×2 shifted for structures and 3×3 for energies, which are extrapolated from a Gaussian smearing of 0.2 eV. Each energy had a search for lower electronic states. rev-vdW-DF2's also tested for a magnet, and the other methods have spin only where it found one. Wavenumbers are with the slab held still, so by the reduced mass the stretch of a bond to one of its atoms is too low, by up to about half where that atom is much the lighter. Reactants and products are each at their lowest found, and apart, from runs that aren't among those timed here. Atoms count as bonded within 1.22 times the sum of their covalent radii plus 0.1 Å, and hollows of different stacking aren't told apart.", "search": "The learned potential PET-MAD began 18 scans and 40 guesses with the bonds half made, and refined the lowest, which it also tried at 24 other places. Another learned potential climbed from 32 copies of the lowest tops. DFT tried 1 of the lowest paths, and a lower one may exist. Moves between sites and conformers are taken to be faster than the step. One calculator jumped between all these structures, which is the likely cause of any warning on its trajectory's energy.", "known_errors": ["Against 15 barriers of small molecules on Ru, Rh, Ir and NiAl, derived from measurements (three are those of functionals that match molecular beams, one of them RPBE), the mean absolute error was 0.41 eV (46% of the mean size) in rev-vdW-DF2, 0.50 (55%) in r²SCAN+rVV10, 0.35 (39%) in optB88-vdW and 0.16 (18%) in RPBE. On average rev-vdW-DF2 put the 7 from the gas 0.56 eV (77%) too low, the 5 splittings on the surface 0.29 eV (31%) too low and the 3 recombinations 0.28 eV (22%) too high. In rev-vdW-DF2, 29 differences between them of over 0.2 eV (0.87 on average) were 58% off, and 86% had the right sign. So rev-vdW-DF2 missed our pass mark (0.2 eV and 25%, with differences under 50% off and 85% right in sign). RPBE met it. Trends between faces are barely tested. No measured case had a halogen, a precursor or a large ligand, or was on Mo or a silicide.", "In all 26 whole reactions that were checked against tabulated enthalpies (of metal halides, carbonyls and RuO₄), all four methods put the way from the gaseous precursor to the film too far uphill, by a mean 1.6 to 1.9 eV a molecule (47% to 57% of the mean size). Their spread doesn't show this error, and how it's shared among the steps is unknown.", "A random 162 steps were searched again on PET-MAD alone, about three times as hard and from another seed. In rev-vdW-DF2 its top was over 0.1 eV lower (about 14% of a typical barrier) in 24, and that much higher in 11. Only 10 of the lower ones were converged saddles that lead to the products, and those were at most 0.5 eV lower.", "As a test of the program alone, VASP made r²SCAN+rVV10 single points on the same structures for 1099 steps of smaller fragments without spin. Its barriers differed from our DFT code's by a mean 0.004 eV (0.6% of their mean size), and by at most 0.03."], "outcome": "The top is a saddle that was converged on DFT's forces, with a negative curvature along its mode. DFT relaxations from its two sides gave the structures before and after it. Those could stop at 0.05 eV/Å, so either may be a shelf and no true minimum.", "top_above_the_reactants_eV": {"rev-vdW-DF2": 0.21, "r²SCAN+rVV10": 0.14, "optB88-vdW": 0.19, "RPBE": 0.2, "range": "0.07 eV, 38% of their mean size (0.07 eV without RPBE)"}, "reaction_energy_eV": {"rev-vdW-DF2": -1.78, "r²SCAN+rVV10": -2.07, "optB88-vdW": -1.93, "RPBE": -1.66, "range": "0.41 eV, 22% of their mean size (0.29 eV without RPBE)", "signs": "agree"}, "rates": {"about": "By transition-state theory, at kT/h over the highest in free energy of the top and the two sides, with no tunnelling, diffusion or count of equivalent paths. Where two fragments meet, a constant is per site, and is to be multiplied by both coverages. The adsorbate's atoms vibrate harmonically on a rigid slab, with imaginary modes and those under 50 cm⁻¹ raised to that, which understates the entropy of what is loosely bound.", "°C": [200, 300, 400], "forward": {"rev-vdW-DF2_zero_point_change_to_the_top_eV": -0.16, "rev-vdW-DF2_prefactor_over_the_top_at_300_°C_per_s": "1.7e+12", "log10_rate_constant_per_s": {"rev-vdW-DF2": [11.7, 11.9, 11.9], "r²SCAN+rVV10": [12.4, 12.4, 12.4], "optB88-vdW": [11.9, 12.0, 12.1], "RPBE": [11.8, 11.9, 12.0], "range": [0.7, 0.5, 0.5], "range_without_RPBE": [0.7, 0.5, 0.5]}}, "backward": {"rev-vdW-DF2_zero_point_change_to_the_top_eV": -0.01, "rev-vdW-DF2_prefactor_over_the_top_at_300_°C_per_s": "2.7e+13", "log10_rate_constant_per_s": {"rev-vdW-DF2": [-7.7, -4.0, -1.3], "r²SCAN+rVV10": [-10.1, -6.0, -3.1], "optB88-vdW": [-9.1, -5.1, -2.3], "RPBE": [-6.3, -2.9, -0.4], "range": [3.8, 3.1, 2.7], "range_without_RPBE": [2.4, 2.0, 1.8]}}}, "in_rev-vdW-DF2": {"apart": {"Hf(NH3)F*": "Hf to 4 Hf and 1 N; F to 1 Hf", "Hf(NH2)F*": "Hf to 4 Hf and 1 N; F to 1 Hf; N to 1 Hf", "H*": "H to 1 Hf"}, "along_the_path": {"before": {"eV_against_the_top_on_the_structures_mesh": -0.18, "parting_N3–H5_Å": 1.04, "bonded": "Hf to 4 Hf and 1 N; F to 1 Hf"}, "top": {"eV_against_the_top_on_the_structures_mesh": 0.0, "parting_N3–H5_Å": 1.27, "bonded": "Hf to 4 Hf and 1 N; F to 1 Hf"}, "after": {"eV_against_the_top_on_the_structures_mesh": -1.8, "parting_N3–H5_Å": 2.86, "bonded": "Hf to 4 Hf and 1 N; F to 1 Hf; H to 1 Hf"}}, "at_the_top": {"bonds_to_the_slab_Å": {"Hf1–N(s)": [2.15], "Hf1–Hf(s)": [3.1, 3.15, 3.16, 3.19], "F2–Hf(s)": [2.19]}, "own_bonds_Å": {"Hf1–F2": 2.07, "Hf1–N3": 2.18, "N3–H4": 1.02, "Hf1–H5": 2.13, "N3–H5": 1.27, "N3–H6": 1.02}, "bader_charge_e": -0.14, "bader_charges_e": {"Hf1": 1.1, "F2": -0.79, "N3": -1.18, "H4": 0.37, "H5": -0.01, "H6": 0.37}, "work_function_eV": {"clean": 2.87, "with_it": 2.69}, "d_band_centre_of_the_bonded_atoms_when_clean_eV": 1.44, "largest_move_of_a_slab_atom_Å": 0.13, "wavenumbers_cm-1": "1109i 44 81 88 141 142 160 285 298 393 415 472 746 1130 1350 1504 3358 3458", "structure_Å": "Hf1 0.00 0.00 2.10; F2 -1.85 0.93 2.12; N3 1.33 -0.70 3.68; H4 2.03 -0.12 4.16; H5 1.85 -0.94 2.55; H6 1.27 -1.61 4.13; Hf(s) -2.10 1.07 -0.05; Hf(s) -1.07 -2.05 -0.04; Hf(s) 2.04 -1.01 -0.02; Hf(s) 1.01 2.10 -0.04; N(s) -0.05 0.04 -0.05"}}, "run_times": ["a search for a fragment's poses with the learned potential PET-MAD (86 atoms): 391 s on 16 vCPUs (Intel Xeon).", "a search for a step's saddles with the learned potential PET-MAD (86 atoms): 1,249 s on 16 vCPUs (Intel Xeon).", "rev-vdW-DF2 search for a saddle and its ends in our DFT code, with the learned potential PET-MAD choosing the steps (86 atoms): 1,955 s on 16 vCPUs (Intel Xeon).", "rev-vdW-DF2 relaxation of a slab in our DFT code (80 atoms): 41 s on 16 vCPUs (AMD EPYC).", "rev-vdW-DF2 single point on a slab in our DFT code, with a search for lower electronic states, 3 runs (80 to 86 atoms): 50 to 958 s each on 16 vCPUs (AMD EPYC, Intel Xeon).", "r²SCAN+rVV10 single point on a slab in our DFT code, with a search for lower electronic states, 2 runs (80 to 86 atoms): 185 to 587 s each on 16 vCPUs (AMD EPYC, Intel Xeon).", "optB88-vdW single point on a slab in our DFT code, with a search for lower electronic states, 2 runs (80 to 86 atoms): 68 to 158 s each on 16 vCPUs (AMD EPYC, Intel Xeon).", "RPBE single point on a slab in our DFT code, with a search for lower electronic states, 2 runs (80 to 86 atoms): 54 to 60 s each on 16 vCPUs (AMD EPYC).", "searches for saddles and their ends with a learned potential, and not DFT (86 atoms): 16 s on one shared H100.", "rev-vdW-DF2 force constants of an adsorbate by finite differences in our DFT code (86 atoms): 685 s on 16 vCPUs (AMD EPYC)."]}